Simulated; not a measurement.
{"material": "amorphous SiO₂/largely crystalline HfO₂ with an oxide layer of 50% Ra and 50% Yb", "family": "dipole layers between amorphous silica and largely crystalline hafnia", "design": {"dopant": "Yb", "codopant": "Ra", "share": 50}, "added_cations_1e14_per_cm2": {"Ra": 3.63, "Yb": 3.63}, "method": "Learned potentials made this structure. NEP89 quenched the two films, and PET-MAD relaxed them, and then, with every mass set to 25 u, melted the middle of the stack at 5000 K, held it at 3200 K for 4.5 ps, cooled it to 1400 K in 9 ps and then to 100 K, and relaxed it. r²SCAN in VASP at 420 eV (PAW, Γ point, dipole correction) then relaxed it for up to 12 steps, towards 0.12 eV/Å. Atoms tagged 0 stayed where the potentials put them, and those tagged 2 moved as one body. A threshold shift is the vacuum step of a blank, which is the same stack with a layer of HfO₂, less this stack's. The learned potential is poor for open 4f shells, so it melted Lu in place of Yb, and only the DFT relaxation tells the two apart. There Yb is trivalent, with its 4f electrons held in the core, so their levels are left out of the gap. Our DFT code has no PAW file of Eu, Gd or Yb with 4f in the core, so VASP calculated these cells. The undoped ones are our DFT code's.", "check_against_measurements": "This method missed its check: for six elements, differences between mean shifts were 0.32 V off, where 0.25 was allowed and predicting no change gives 0.44. That supports a large change's direction, and not its size. The other quantities are unchecked. No measured shift was compared for Ra. No measured shift was compared for Yb.", "limits": "There is no silicon channel, gate metal or fixed charge, and the layer was put at the interface by hand. The potentials have no explicit long-range electrostatics. PET-MAD's energies favour large dipoles more than r²SCAN's do, so it probably exaggerates differences between layers. The slab's free faces can set its gap. The melt's height is fixed by an assumed volume for each oxide, which the added thickness mostly repeats.", "note": "This is one small glass. Its step scatters from glass to glass by 0.6 to 1.2 V, depending on the layer, so only the mean of many is a prediction. A state's shares are of its weight inside VASP's PAW spheres, and another division would give other shares.", "zero_of_the_shifts": "The blank only adds HfO₂ to HfO₂, which should shift nothing, yet its vacuum step lies 0.26 ± 0.05 V from that of the stack with no layer, for an unknown cause. So the zero of these shifts is unsure by about that much, and those from the blank were mostly more negative than the measured ones.", "threshold_shift_of_all_cells_V": {"mean": -0.791, "standard_error": 0.085, "cells": 128, "mean_from_the_stack_with_no_layer": -0.526}, "r2SCAN": {"vacuum_step_hafnia_less_silica_eV": -2.387, "slab_gap_eV": 3.06, "highest_filled_state_shares": {"O": 0.93, "Si": 0.01, "Hf": 0.0, "Yb": 0.06, "Ra": 0.0}, "lowest_empty_state_shares": {"O": 0.16, "Si": 0.0, "Hf": 0.82, "Yb": 0.01, "Ra": 0.01}, "threshold_shift_V": 1.421, "largest_force_left_eV_per_angstrom": 0.324, "dopants": {"Ra": {"effective_coordination_number": 5.52, "oxygen_bond_angstrom": 2.815, "share_of_its_oxygens_on_Si": 0.67, "share_of_its_oxygens_on_Hf": 0.22}, "Yb": {"effective_coordination_number": 4.6, "oxygen_bond_angstrom": 2.157, "share_of_its_oxygens_on_Si": 0.59, "share_of_its_oxygens_on_Hf": 0.29}}, "Si_O_Si_bridges": 41, "oxygens_on_one_Si": 13, "O_O_bonds": 0}, "HSE06_on_that_structure": {"slab_gap_eV": 4.296}, "structure_from_the_learned_potentials": {"cell_angstrom": [10.5, 10.5, 30.0], "elements": "O Si Si Si O O O Si O O O O O O O Si O O Si Si O O Si O O Si O O Si O Si O Si O Si O O O Si O O O O O Si Si O O O Si O O O O Si O O Si O O O O O Si O Si O Si Si Si O O O O Hf O O O Hf Hf O Hf O Hf Hf O O Hf O O O O Hf O O O O Hf Hf O O O Hf O O Hf O O O O Hf O Hf Hf O O Hf Hf Hf O O O O O O O O O Hf O O Hf Hf Hf Hf O O O O Hf O O O O Yb Ra Yb O Ra O O O O O Yb O Yb O Ra O O Ra", "tags": "000101011001010100111011011100010111100000010000100101010111101011000101121212111112222212121112122222221121222112121211212212111121221211222111111111111111111111", "positions_angstrom": [[7.743, 0.365, 5.798], [9.655, 6.299, 8.417], [7.18, 1.645, 6.673], [8.615, 6.101, 11.236], [1.966, 5.513, 6.0], [2.917, 3.798, 10.0], [10.245, 7.582, 7.632], [2.76, 9.48, 10.495], [2.026, 0.298, 11.067], [6.762, 8.245, 5.604], [7.498, 1.3, 8.251], [0.772, 2.768, 10.915], [8.402, 5.485, 7.766], [4.312, 9.627, 11.035], [0.429, 5.288, 8.339], [9.85, 0.854, 12.733], [3.124, 0.401, 7.025], [3.268, 7.054, 7.763], [7.369, 9.711, 14.109], [3.522, 4.031, 11.48], [7.614, 4.852, 10.794], [9.973, 4.476, 6.047], [6.725, 3.996, 11.833], [5.592, 0.83, 12.426], [5.882, 6.712, 7.591], [3.733, 6.885, 11.237], [2.916, 5.566, 11.726], [7.176, 10.432, 10.412], [1.796, 0.036, 7.895], [5.55, 1.588, 6.474], [4.544, 6.226, 8.349], [9.841, 5.571, 12.129], [3.195, 3.532, 8.441], [9.227, 6.758, 9.872], [1.038, 0.6, 15.205], [2.182, 1.749, 15.21], [10.025, 0.574, 11.151], [1.057, 1.199, 8.789], [6.973, 10.341, 8.8], [4.412, 6.795, 5.464], [4.245, 4.676, 7.967], [9.366, 8.758, 5.612], [4.045, 2.17, 8.55], [5.142, 3.96, 11.415], [7.913, 9.271, 6.193], [8.308, 4.665, 6.369], [7.144, 5.593, 5.566], [2.264, 9.379, 8.94], [0.377, 0.042, 13.698], [2.872, 6.86, 6.185], [5.365, 10.351, 8.442], [4.605, 6.583, 9.917], [7.734, 9.245, 7.842], [2.483, 7.967, 11.085], [6.051, 6.814, 5.979], [3.655, 9.83, 13.716], [7.751, 3.126, 6.343], [7.029, 0.911, 11.694], [7.353, 2.464, 11.632], [6.844, 4.601, 13.337], [4.625, 7.247, 12.506], [1.903, 3.441, 7.429], [7.671, 7.161, 11.963], [0.908, 4.65, 6.906], [10.17, 0.927, 16.029], [4.765, 9.898, 12.594], [0.64, 10.018, 6.924], [0.274, 8.526, 6.432], [4.538, 0.976, 7.592], [0.86, 1.289, 10.422], [1.712, 7.989, 5.794], [7.027, 0.252, 15.282], [6.085, 9.107, 13.286], [2.099, 5.786, 22.714], [9.838, 2.347, 20.309], [10.072, 2.29, 22.508], [5.827, 9.499, 18.874], [2.1, 9.286, 22.717], [4.494, 2.281, 20.416], [4.682, 5.859, 20.404], [8.808, 7.288, 19.904], [10.11, 5.736, 20.397], [3.154, 9.348, 18.82], [3.566, 9.285, 24.115], [6.23, 0.542, 23.013], [7.345, 2.293, 22.715], [4.818, 5.791, 22.53], [6.23, 7.54, 23.013], [8.78, 4.258, 20.013], [4.861, 0.539, 24.487], [3.384, 7.576, 20.809], [7.676, 4.042, 24.531], [9.771, 9.218, 20.367], [5.912, 3.93, 20.83], [0.696, 3.974, 20.84], [7.343, 9.292, 22.718], [3.71, 6.433, 18.608], [3.566, 2.284, 24.115], [8.822, 2.29, 24.095], [10.115, 7.54, 24.462], [7.674, 0.543, 24.53], [10.071, 5.789, 22.508], [3.564, 5.785, 24.112], [4.817, 9.29, 22.532], [3.468, 4.145, 20.203], [1.937, 0.504, 19.293], [2.418, 7.534, 24.531], [0.658, 9.237, 18.897], [2.418, 4.035, 24.53], [4.861, 7.536, 24.488], [0.986, 0.535, 22.996], [1.67, 9.707, 15.844], [2.132, 7.582, 19.27], [0.986, 4.035, 22.993], [8.701, 0.524, 20.7], [2.417, 0.535, 24.536], [7.03, 3.797, 18.986], [8.822, 5.789, 24.095], [2.112, 3.863, 18.722], [3.189, 2.014, 18.77], [10.116, 4.037, 24.464], [8.348, 9.427, 18.749], [10.113, 0.54, 24.463], [4.861, 4.039, 24.489], [5.938, 7.659, 20.785], [4.818, 2.292, 22.532], [5.915, 0.538, 20.927], [6.601, 4.127, 17.101], [4.532, 9.334, 20.464], [0.661, 0.531, 20.834], [2.1, 2.284, 22.717], [6.973, 7.747, 18.899], [0.985, 7.536, 22.993], [8.821, 9.29, 24.095], [7.21, 0.549, 19.353], [7.344, 5.79, 22.716], [0.703, 7.562, 20.858], [6.259, 5.759, 19.126], [7.676, 7.54, 24.53], [6.23, 4.041, 23.014], [10.071, 9.29, 22.508], [3.357, 0.524, 20.766], [8.367, 2.149, 18.755], [3.072, 4.187, 17.088], [0.555, 3.99, 12.582], [8.228, 2.71, 15.412], [6.457, 6.792, 13.515], [4.27, 5.728, 15.019], [9.642, 8.925, 16.503], [2.884, 3.291, 12.746], [8.12, 8.367, 14.496], [0.707, 2.258, 18.826], [1.237, 4.911, 14.438], [9.778, 2.359, 13.276], [5.053, 5.672, 16.953], [0.99, 5.809, 18.86], [2.903, 3.9, 14.893], [8.173, 0.232, 12.866], [4.277, 0.091, 16.154], [5.838, 2.097, 18.911], [6.48, 7.372, 17.062], [2.254, 7.403, 14.044]]}, "structure_after_r2SCAN": {"cell_angstrom": [10.5, 10.5, 30.0], "elements": "O Si Si Si O O O Si O O O O O O O Si O O Si Si O O Si O O Si O O Si O Si O Si O Si O O O Si O O O O O Si Si O O O Si O O O O Si O O Si O O O O O Si O Si O Si Si Si O O O O Hf O O O Hf Hf O Hf O Hf Hf O O Hf O O O O Hf O O O O Hf Hf O O O Hf O O Hf O O O O Hf O Hf Hf O O Hf Hf Hf O O O O O O O O O Hf O O Hf Hf Hf Hf O O O O Hf O O O O Yb Ra Yb O Ra O O O O O Yb O Yb O Ra O O Ra", "tags": "000101011001010100111011011100010111100000010000100101010111101011000101121212111112222212121112122222221121222112121211212212111121221211222111111111111111111111", "positions_angstrom": [[7.743, 0.365, 5.798], [9.655, 6.299, 8.417], [7.18, 1.645, 6.673], [8.452, 6.082, 11.15], [1.966, 5.513, 6.0], [2.829, 3.744, 9.985], [10.245, 7.582, 7.632], [2.661, 9.454, 10.508], [1.905, 0.26, 11.083], [6.762, 8.245, 5.604], [7.498, 1.3, 8.251], [0.612, 2.736, 10.86], [8.402, 5.485, 7.766], [4.204, 9.605, 11.036], [0.429, 5.288, 8.339], [9.694, 0.773, 12.713], [3.124, 0.401, 7.025], [3.268, 7.054, 7.763], [7.159, 9.674, 14.053], [3.362, 3.996, 11.486], [7.433, 4.846, 10.692], [9.973, 4.476, 6.047], [6.58, 3.997, 11.779], [5.427, 0.858, 12.4], [5.882, 6.712, 7.591], [3.604, 6.838, 11.241], [2.741, 5.527, 11.679], [7.107, 10.436, 10.417], [1.796, 0.036, 7.895], [5.55, 1.588, 6.474], [4.544, 6.226, 8.349], [9.612, 5.528, 12.105], [3.195, 3.532, 8.441], [9.185, 6.753, 9.859], [0.684, 0.534, 15.248], [1.839, 1.661, 15.184], [9.92, 0.495, 11.134], [1.057, 1.199, 8.789], [6.973, 10.341, 8.8], [4.412, 6.795, 5.464], [4.245, 4.676, 7.967], [9.366, 8.758, 5.612], [4.045, 2.17, 8.55], [4.986, 3.929, 11.439], [7.913, 9.271, 6.193], [8.308, 4.665, 6.369], [7.144, 5.593, 5.566], [2.264, 9.379, 8.94], [0.118, -0.091, 13.739], [2.872, 6.86, 6.185], [5.365, 10.351, 8.442], [4.52, 6.567, 9.932], [7.734, 9.245, 7.842], [2.367, 7.943, 11.092], [6.051, 6.814, 5.979], [3.495, 9.832, 13.715], [7.751, 3.126, 6.343], [6.873, 0.914, 11.681], [7.212, 2.467, 11.619], [6.749, 4.626, 13.27], [4.458, 7.152, 12.55], [1.903, 3.441, 7.429], [7.496, 7.17, 11.823], [0.908, 4.65, 6.906], [9.802, 0.957, 15.976], [4.597, 9.928, 12.591], [0.64, 10.018, 6.924], [0.274, 8.526, 6.432], [4.538, 0.976, 7.592], [0.753, 1.248, 10.409], [1.712, 7.989, 5.794], [6.799, 0.125, 15.282], [5.922, 9.099, 13.167], [1.476, 5.26, 22.766], [9.311, 1.828, 20.354], [9.449, 1.765, 22.559], [5.329, 8.96, 18.985], [1.477, 8.761, 22.769], [3.94, 1.763, 20.454], [4.14, 5.348, 20.452], [8.291, 6.763, 20.016], [9.593, 5.207, 20.449], [2.62, 8.808, 18.937], [2.942, 8.759, 24.166], [5.607, 0.016, 23.064], [6.722, 1.767, 22.767], [4.194, 5.265, 22.582], [5.607, 7.014, 23.065], [8.272, 3.772, 19.985], [4.237, 0.013, 24.539], [2.826, 7.04, 20.902], [7.053, 3.516, 24.583], [9.246, 8.7, 20.41], [5.346, 3.398, 20.903], [0.101, 3.447, 20.959], [6.719, 8.766, 22.769], [3.238, 5.984, 18.688], [2.942, 1.759, 24.166], [8.199, 1.764, 24.147], [9.491, 7.015, 24.514], [7.051, 0.017, 24.582], [9.448, 5.264, 22.559], [2.941, 5.259, 24.164], [4.194, 8.765, 22.583], [2.929, 3.629, 20.216], [1.411, -0.026, 19.328], [1.794, 7.009, 24.582], [0.134, 8.707, 18.96], [1.794, 3.51, 24.582], [4.238, 7.011, 24.539], [0.362, 0.01, 23.047], [1.305, 9.705, 16.018], [1.61, 7.059, 19.356], [0.362, 3.509, 23.044], [8.157, 0.002, 20.812], [1.794, 0.009, 24.587], [6.499, 3.272, 19.045], [8.199, 5.263, 24.147], [1.642, 3.339, 18.702], [2.669, 1.487, 18.798], [9.493, 3.511, 24.515], [7.841, 8.921, 18.879], [9.49, 0.014, 24.515], [4.238, 3.513, 24.54], [5.37, 7.134, 20.878], [4.195, 1.766, 22.583], [5.338, 0.02, 21.004], [6.123, 3.627, 17.18], [3.984, 8.806, 20.51], [0.116, -0.0, 20.875], [1.477, 1.758, 22.768], [6.507, 7.232, 19.01], [0.362, 7.01, 23.044], [8.198, 8.764, 24.147], [6.682, 0.026, 19.478], [6.721, 5.265, 22.767], [0.157, 7.037, 20.928], [5.743, 5.24, 19.236], [7.052, 7.014, 24.581], [5.607, 3.515, 23.065], [9.447, 8.764, 22.559], [2.807, 0.018, 20.802], [7.831, 1.615, 18.887], [2.687, 3.741, 17.166], [0.351, 3.954, 12.527], [7.92, 2.709, 15.23], [6.358, 6.815, 13.412], [3.847, 5.462, 15.175], [9.172, 8.958, 16.536], [2.688, 3.266, 12.743], [7.877, 8.288, 14.401], [0.196, 1.748, 18.917], [0.904, 4.821, 14.414], [9.645, 2.289, 13.215], [4.65, 5.258, 17.03], [0.53, 5.242, 18.977], [2.518, 3.762, 14.894], [7.989, 0.227, 12.87], [3.893, 0.198, 16.178], [5.308, 1.57, 18.993], [6.212, 6.816, 17.173], [1.943, 7.378, 13.983]]}, "run_times": ["melt and quench of 2 cells with the learned potential PET-MAD, 64 runs (162 atoms): 2,057 to 6,083 s each on 4 vCPUs (AMD EPYC, Intel Xeon).", "r²SCAN relaxation in VASP, 128 runs (162 atoms): 1,213 to 7,098 s each on 16 vCPUs (AMD EPYC, Intel Xeon).", "HSE06 single point in VASP, 4 runs (162 atoms): 1,849 to 2,240 s each on 16 vCPUs (AMD EPYC, Intel Xeon)."]}